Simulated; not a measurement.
{"formula": "Ba3Mn2TiO9", "space_group": "P6_3/mmc", "property": "electronic permittivity and Born charges", "method": {"name": "HSE06 perturbation theory, with the ions held, on the structure from r²SCAN+U (U = 1.7 eV on Mn and 1.4 eV on Ti), in its magnetic order", "program": "dft", "known_error": "In our tests of HSE06 on 15 magnetic insulators, beside four in which it gave no value or didn't finish, the electronic permittivity was typically 6% from the measured one, and no crystal's mean error was much over 10%, except in two compounds of Eu, whose values were 20 and 51% too high."}, "notes": ["The indices and the reflectance, at normal incidence, hold well below the gap and above the vibrations, and the polarisability is by Clausius and Mossotti's relation. A single permittivity is a mean over directions, and the single index and the reflectance follow from the mean electronic permittivity. The principal indices are listed lowest first, and the birefringence is their spread.", "Tensors have x along a and y in the plane of a and b, and a Born tensor is that of the atom at its site's listed position, with a row for each direction of the field. An element's sites are numbered in the structure's order.", "The structure's stability wasn't tested in HSE06.", "The remaining notes are on the crystal's structure and ground state.", "In our tests on oxides, the gap in r²SCAN with a U missed measured ones by 0.5 eV on average, and was about as often too wide as too narrow.", "r²SCAN+U can choose the wrong magnetic order, or give one to a crystal that really has none."], "structure": {"cell": {"a": 5.649, "c": 13.778}, "sites": [["Ba", "2b", 0, 0, 0.25], ["Ba", "4f", "1/3", "2/3", 0.0914], ["Mn", "4f", "1/3", "2/3", 0.657], ["Ti", "2a", 0, 0, 0], ["O", "6h", 0.5214, 0.0428, 0.25], ["O", "12k", 0.1676, 0.3352, 0.5815]], "relaxed_in": "r²SCAN+U (U = 1.7 eV on Mn and 1.4 eV on Ti)", "starting_structure": "a guess, made by putting other elements into another crystal's structure, and relaxing or resizing it with learned potentials"}, "values": {"electronic_permittivity": 5.52, "refractive_index": 2.35, "principal_refractive_indices": [2.29, 2.29, 2.46], "birefringence": 0.17, "reflectance_below_the_gap": 0.162, "electronic_polarisability_Å3_per_formula_unit": 27.3, "electronic_permittivity_tensor": [[5.25, 0, 0], [0, 5.25, 0], [0, 0, 6.05]], "born_charges_e": [{"site": "Ba1", "mean": 2.71, "tensor": [[2.75, 0, 0], [0, 2.75, 0], [0, 0, 2.63]]}, {"site": "Ba2", "mean": 2.94, "tensor": [[3.04, 0, 0], [0, 3.04, 0], [0, 0, 2.75]]}, {"site": "Mn", "mean": 4.44, "tensor": [[3.79, 0, 0], [0, 3.79, 0], [0, 0, 5.75]]}, {"site": "Ti", "mean": 7.54, "tensor": [[7.49, 0, 0], [0, 7.49, 0], [0, 0, 7.64]]}, {"site": "O1", "mean": -2.18, "tensor": [[-1.37, 0, 0], [0, -2.45, 0], [0, 0, -2.72]]}, {"site": "O2", "mean": -3.08, "tensor": [[-1.77, 0, 0], [0, -4.28, -1.64], [0, -2.02, -3.19]]}]}, "ground_state": {"method": "r²SCAN+U", "program": "dft", "energy_above_hull_meV_per_atom": 4, "magnetic_order": "antiferromagnetic"}, "run_times": {"this_property": ["HSE06 single point (30 atoms, 32 k-points, spin-polarised): 1.9 min on 16 vCPUs (AMD EPYC).", "HSE06 DFPT permittivity and Born charges with their ground state (30 atoms, 32 k-points, further k-points of its own for the field's response, spin-polarised): 18 min on 32 vCPUs (Intel Xeon).", "Together these used 10 vCPU-hours."]}}